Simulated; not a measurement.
{"formula": "AlMo4S8", "space_group": "F-43m", "property": "magnetic ground state among collinear orders", "method": {"name": "r²SCAN", "program": "dft", "known_error": "On insulators without a U in our tests, it told rightly whether a magnet has a net moment or is an antiferromagnet in 124 of 135, missed measured ordered moments by 0.4 μB on average, and gave an order to 9 of 22 that really have none."}, "notes": ["The moments are spins alone, and a site's is that within a sphere whose radius is about 0.4 of its atom's shortest bond."], "caution": "Some of these results are doubtful; see the notes after them.", "values": {"magnetic_order": "ferromagnetic", "kind_of_order_is_decided_in_this_method": false, "net_moment_μB_per_formula_unit": 1.0, "magnetisation_T": 0.05, "site_moments_μB": {"Mo": 0.17}, "list_of_orders_from_another_structure_or_filling": [{"order": "parallel spins", "energy_meV_per_magnetic_atom": 0}, {"order": "spins opposed in all of the Mo–Mo pairs at 4.13 Å", "energy_meV_per_magnetic_atom": 0.8}]}, "structure": {"cell": {"a": 9.786}, "sites": [["Al", "4a", 0, 0, 0], ["Mo", "16e", 0.3984, 0.3984, 0.3984], ["S", "16e", 0.134, 0.134, 0.134], ["S", "16e", 0.6332, 0.6332, 0.6332]], "relaxed_in": "r²SCAN", "starting_structure": "a measured one from the Crystallography Open Database"}, "ground_state": {"method": "r²SCAN", "program": "dft", "energy_above_hull_meV_per_atom": 0}, "notes_on_the_results": {"notes": ["By their coarse meshes of k-points, the list's energies can be several meV off.", "The runs in the list of orders had another structure, spin state or filling of the orbitals than the ground state, so their energies don't measure the coupling of its spins.", "The magnetic order is undecided, since the lowest states are too close to rank with confidence. One of them has opposed spins and no net moment, and the values are for another.", "This is the lowest state found from 17 collinear starts. The list's distances and energies, per Mo, are from rougher runs with fewer k-points, on one structure close to the final one. With the two compared states relaxed and with the full k-points, the best other state lies 0.8 meV per Mo higher. In the rougher runs, an opposed order at +0.8 meV per Mo has a gap in r²SCAN that is 0.10 eV wider than parallel spins'.", "Parallel spins gain 23 meV per Mo on leaving the crystal's symmetry, under which the electrons share a degenerate level's orbitals equally. That comes from filling some of those orbitals rather than others, together with the distortion, and mostly from the filling if the atoms hardly move.", "A distortion to a lower symmetry strains the crystal by up to 1.2% and shifts atoms by up to 0.05 Å, which is averaged out in the structure that is given. Before that averaging, 3/4 of Mo has 6 S at 2.33 to 2.63 Å and 1/4 has 6 S (3 at 2.35 and 3 at 2.64 Å).", "In r²SCAN, a gap as narrow as this crystal's is often half the real one, or less."]}}